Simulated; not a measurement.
{"formula": "Pd2AuSb", "space_group": "P4/mmm", "property": "electric field gradients and quadrupole couplings", "method": {"name": "r²SCAN", "program": "our DFT code", "known_error": "These runs use's own PAW data, which differ from the ground state's."}, "notes": ["The gradients are for atoms at rest. Vzz is the tensor's principal value of largest size. A coupling is the size of eQVzz/h, for the isotope's tabulated quadrupole moment Q (Stone, IAEA, INDC(NDS)-0833, 2021).", "Spin–orbit coupling is left out, which can move the gradients at and beside Au and Sb. In our tests it moved some heavy elements' by next to nothing, and Bi's in Bi₂Se₃ by over half."], "caution": "Some of these results are doubtful; see the notes after them.", "values": {"sites": {"Pd": {"Vzz_1e21_V_per_m2": -2.53, "asymmetry": 0.0, "isotope": "105Pd", "quadrupole_coupling_size_MHz": 40.3, "highest_NQR_line_MHz": 12.1}, "Au": {"Vzz_1e21_V_per_m2": 6.15, "asymmetry": 0.0, "Vzz_axis": "along c (towards a neighbouring Sb)", "isotope": "197Au", "quadrupole_coupling_size_MHz": 81.3, "highest_NQR_line_MHz": 40.7}, "Sb": {"Vzz_1e21_V_per_m2": 1.72, "asymmetry": 0.0, "isotope": "121Sb", "quadrupole_coupling_size_MHz": 22.5, "highest_NQR_line_MHz": 6.76}}}, "structure": {"cell": {"a": 3.453, "c": 5.863}, "sites": [["Pd", "2g", 0, 0, 0.2526], ["Au", "1c", 0.5, 0.5, 0], ["Sb", "1d", 0.5, 0.5, 0.5]], "relaxed_in": "r²SCAN", "starting_structure": "a calculated one from the Alexandria database"}, "ground_state": {"method": "r²SCAN", "program": "our DFT code", "energy_above_hull_meV_per_atom": 106, "magnetic_order": "none"}, "notes_on_the_results": {"notes": ["By Löwdin's projections in our DFT code, Au's d orbitals hold 9.74 electrons, and dxy + dx²−y² − (dxz + dyz)/2 − dz² is +0.05, with z along the axis of Vzz. These counts move charge from anions to cations, so they compare only between sites with like neighbours, and to about 0.03 electron. A positive imbalance makes Vzz more positive, but uneven p orbitals, which aren't counted, often outweigh it.", "The gradient at Pd is what is left of large parts that cancel. In our repeats of gradients over 0.3 × 10²¹ V/m² that passed our other checks, our DFT code's and VASP's sizes differed by over a quarter at 3 of 36 sites of Pd.", "The gradient at Au is less sure than the known error says. Those of linear gold(I) were 11 to 38% too small, and those of square-planar gold(III) up to 1.9 mm/s off, most of all where the measured one is near zero.", "At Pd and Sb, a coarser mesh of k-points may change the gradient by up to a quarter, or by 0.04 × 10²¹ V/m² where it is small."]}, "run_times": {"this_property": ["Our DFT code, r²SCAN single point with electric field gradients (4 atoms, 13,754 k-points): 67 s on 4 vCPUs (Intel Xeon).", "Our DFT code, r²SCAN single point with electric field gradients on a coarser k-mesh as a check (4 atoms, 5,600 k-points): 37 s on 4 vCPUs (Intel Xeon).", "Our DFT code, r²SCAN single point (4 atoms, 3,072 k-points): 13 s on 4 vCPUs (AMD EPYC).", "Together these used 7.8 vCPU-minutes."]}}